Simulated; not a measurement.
{"formula": "C4H4Mn3O10P2", "space_group": "P-1", "property": "orbital make-up of the electronic states", "method": {"name": "r²SCAN+U+rVV10 (U = 1.7 eV on Mn), with Löwdin's projections of the states", "program": "our DFT code", "known_error": "In our tests on eleven compounds of Cr to Ni, VASP's U, which acts on other orbitals than our DFT code's, gave the d states 1 to 9 points more of the valence edge, in one made the lowest empty state another band's, and moved the d states' centre up by up to 0.4 eV and the anion's p down by up to 0.6 in the five where those were compared, while another choice of orbitals often changes a share by 10 to 60% of itself."}, "notes": ["Our DFT code projects the states on free atoms' orbitals, made orthogonal by Löwdin's method, and our own script averages over energy, so counts and shares are approximate.", "A shell's centre is the mean energy of the middle 80% of its filled states, over all its element's atoms, and its marks are the means around their 10% and 90% points. Its count includes its share of the bonds, so a formally empty shell has one too.", "What a shell has below the lowest energy that is counted, as in the 2s bands of N, O and F, is left out, so its count can be short.", "Energies are from the valence-band top, and states are counted down to −12 eV. A shell may have gaps between its marks, so its centre is a mean and needn't be a level. Weight in a distant band can pull a mark far out, and the centre too.", "The U lowers the filled states of the shell that it acts on and raises the empty ones, so these figures depend on its size.", "The shares of the highest filled and the lowest empty state are means over any states that are degenerate with them. Those within 0.3 eV can differ, since a flatter band nearby can outweigh that state.", "The rest of the states lies in shells that aren't named, such as most elements' outer s, or in no orbital, as between the atoms. Most metals' empty p shells aren't projected on, so their neighbours' counts and shares take in part of that weight.", "The remaining notes are on the crystal's structure and ground state.", "In our tests on oxides of divalent Mn or Ni, the gap in r²SCAN with a U was mostly too narrow, by up to 1.8 eV.", "r²SCAN+U+rVV10 can choose the wrong magnetic order, or give one to a crystal that really has none."], "caution": "The crystal's structure or ground state is in some doubt; see the notes after the results.", "structure": {"cell": {"a": 6.399, "b": 8.325, "c": 9.975, "alpha": 106.95, "beta": 96.44, "gamma": 101.45}, "sites": [["Mn", "2i", 0.0979, 0.3225, 0.4499], ["Mn", "2i", 0.1941, 0.9425, 0.8783], ["Mn", "2i", 0.3901, 0.1179, 0.6168], ["H", "2i", 0.0335, 0.3175, 0.9278], ["H", "2i", 0.1015, 0.5825, 0.1803], ["H", "2i", 0.4371, 0.6349, 0.847], ["H", "2i", 0.4652, 0.5035, 0.292], ["C", "2i", 0.1053, 0.7015, 0.154], ["C", "2i", 0.2309, 0.2743, 0.1665], ["C", "2i", 0.3185, 0.7577, 0.108], ["C", "2i", 0.4609, 0.3695, 0.2336], ["P", "2i", 0.0742, 0.8584, 0.3153], ["P", "2i", 0.4237, 0.7183, 0.6363], ["O", "2i", 0.0157, 0.0134, 0.2825], ["O", "2i", 0.0806, 0.3167, 0.2332], ["O", "2i", 0.1117, 0.2296, 0.6252], ["O", "2i", 0.1831, 0.1551, 0.0492], ["O", "2i", 0.202, 0.5955, 0.5612], ["O", "2i", 0.2872, 0.907, 0.4211], ["O", "2i", 0.3257, 0.827, 0.0119], ["O", "2i", 0.3926, 0.897, 0.7164], ["O", "2i", 0.4199, 0.2775, 0.4685], ["O", "2i", 0.4862, 0.7335, 0.1714]], "relaxed_in": "r²SCAN+U+rVV10 (U = 1.7 eV on Mn)", "starting_structure": "a measured one from the Crystallography Open Database"}, "values": {"filled_shells": {"Mn 3d": {"electrons_per_atom": 5.2, "centre_eV": -2.28, "lower_mark_eV": -5.0, "upper_mark_eV": -0.5}, "H 1s": {"electrons_per_atom": 0.6, "centre_eV": -5.84, "lower_mark_eV": -8.3, "upper_mark_eV": -3.2}, "C 2p": {"electrons_per_atom": 2.5, "centre_eV": -5.91, "lower_mark_eV": -8.4, "upper_mark_eV": -2.5}, "P 3p": {"electrons_per_atom": 1.2, "centre_eV": -6.35, "lower_mark_eV": -8.0, "upper_mark_eV": -3.6}, "O 2p": {"electrons_per_atom": 5.0, "centre_eV": -4.22, "lower_mark_eV": -7.9, "upper_mark_eV": -1.6}}, "shares_within_0.3_eV_of_the_valence_band_top_percent": {"Mn 3d": 54, "O 2p": 40, "C 2p": 2, "P 3p": 1, "the rest": 3}, "shares_within_0.3_eV_of_the_conduction_band_bottom_percent": {"C 2p": 42, "O 2p": 25, "Mn 3d": 17, "H 1s": 3, "P 3p": 2, "the rest": 12}, "shares_of_the_highest_filled_state_percent": {"Mn 3d": 54, "O 2p": 41, "C 2p": 1, "P 3p": 1, "the rest": 4}, "shares_of_the_lowest_empty_state_percent": {"C 2p": 39, "O 2p": 21, "Mn 3d": 14, "H 1s": 2, "P 3p": 1, "the rest": 23}, "other_spins_edge_below_the_valence_band_top_eV": 0.37, "other_spins_edge_above_the_conduction_band_bottom_eV": 0.23, "top_and_bottom_have_opposite_spins": false}, "ground_state": {"method": "r²SCAN+U+rVV10", "program": "our DFT code", "energy_above_hull_meV_per_atom": 130, "magnetic_order": "ferrimagnetic", "kind_of_order_is_decided_in_this_method": false}, "notes_on_the_results": {"notes": ["The remaining notes are on the crystal's structure and ground state.", "The magnetic order is undecided, since the lowest states are too close to rank with confidence.", "The gap depends on the order: in r²SCAN+U+rVV10 and on the same k-points, another state, with opposed spins and no net moment, has a gap that is 0.18 eV wider."]}, "run_times": {"this_property": ["Our DFT code, r²SCAN+U+rVV10 single point with density of states (46 atoms, 48 k-points, 378-point k-mesh for the density of states, spin-polarised): 5.7 min on 16 vCPUs (AMD EPYC)."]}}